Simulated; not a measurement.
{"title": "The residual resistivity of amorphous Ni45Al30O25", "composition, at.%": {"Ni": 45.0, "Al": 30.0, "O": 25.0}, "series": ["The residual resistivity of amorphous Ni–Al–O with Ni:Al about 3:2", "The residual resistivity of amorphous Ni–Al–O with about 25 at.% O"], "method": "The Kubo–Greenwood formula, summed by our own script on the levels and velocities of plane-wave PAW DFT in VASP 6.6.1, in PBEsol, r²SCAN and LDA, all on structures that PBEsol relaxed at 520 eV on 2×2×2 k-points. Each method has one self-consistent run on each cell, on 8 other inequivalent k-points, at 400 eV, with a Gaussian smearing of 0.1 eV and the PBE PAW datasets O, Al and Ni. The moments are collinear and began parallel, but were free to turn over, and no other magnetic order was tried. Each spin's resistivity is fitted alone, and the two are combined in parallel, as if no spin flipped. PBEsol comes first, since r²SCAN tends to overestimate metals' moments. Since weak moments are easily lost, each run's charge first settled without spin, and moments of 0.4 μB on each Ni then had 20 steps of plain mixing, before Pulay's. The atoms' relaxation lacked that care, and may have had smaller moments or none. A periodic cell conducts perfectly by itself, so each one's conductivity, as a mean over directions, was summed with an added scattering rate η of 0.1 to 0.5 eV (a Lorentzian's half width), and fitted to 1/(ρ + aη) + cη. The result is the cells' mean ρ, and the extrapolation is our own. The atoms are at rest, so it leaves out phonons, as well as grain boundaries, surfaces, spin–orbit coupling and localisation beyond the cell.", "structures found by": "Three glasses of 140 atoms in a cube were quenched on the learned potential PET-MAD-XS, which has no spin, with every mass set to 40 u. Each random packing was held at 3200 K for 4 ps, cooled to 960 K at a fixed volume, in 20 ps, and then further at zero pressure. The learned potential PET-MAD relaxed its atoms, and PBEsol then relaxed those and its volume. That is a far faster quench than any real one, and a deposited film may be less dense, differently ordered, partly crystalline or of several phases.", "our tests": "We haven't tested the size of the glass's cell, or the speed of its quench.", "lab check": "This method missed its lab check on glasses. r²SCAN (or PBEsol, for one with moments) was off by a factor of 1.5 on average, where our limit for passing is 1.35, against the measured resistivities of 14 amorphous alloys of transition metals with Si, Al or N. It was too low for 12 of them, and sevenfold too low for the richest in Si. It also put two of Ti with Si in the wrong order, among three pairs that differ only in composition. All were of two elements, only one had N, and none had Cu, Ru, Rh, Ir, B, C, O or two transition metals.", "doubts": ["Its moments began parallel, and its electrons' spins never flip. Unaligned moments or spin–orbit coupling could raise the value. r²SCAN tends to overestimate metals' moments.", "Some of these results are doubtful; see the notes after them."], "results": {"PBEsol": {"the residual resistivity, in µΩ·cm": 227, "the same from each cell alone, µΩ·cm": [230, 227, 224], "the same from η of 0.2 to 0.6 eV, µΩ·cm": 231, "the same for each spin alone, along the starting moments and against them, as a mean over the cells with spin, µΩ·cm": [430, 480]}, "r²SCAN": {"the residual resistivity, in µΩ·cm": 231, "the same from each cell alone, µΩ·cm": [232, 231, 228], "the same from η of 0.2 to 0.6 eV, µΩ·cm": 232, "the same for each spin alone, along the starting moments and against them, as a mean over the cells with spin, µΩ·cm": [380, 580]}, "LDA": {"the residual resistivity, in µΩ·cm": 227, "the same from each cell alone, µΩ·cm": [232, 227, 222], "the same from η of 0.2 to 0.6 eV, µΩ·cm": 231, "the same for each spin alone, along the starting moments and against them, as a mean over the cells with spin, µΩ·cm": [440, 470]}}, "the methods' range, as % of their mean": 2, "the relaxed cells, in PBEsol": {"density, g/cm³": 5.57, "shortest and typical distance from an atom of the first element to the nearest of the second, Å": {"O–O": [2.37, 2.51], "O–Al": [1.7, 1.78], "O–Ni": [1.85, 3.07], "Al–Al": [2.62, 2.81], "Al–Ni": [2.18, 2.4], "Ni–Ni": [2.21, 2.33]}}, "the first cell": {"vectors, Å": [[11.76, 0.0, 0.0], [0.0, 11.76, 0.0], [0.0, 0.0, 11.76]]}, "notes_on_the_results": {"doubts": ["Its elements have begun to part, on the scale of the whole cell, so the value may depend on the cell's size."]}, "run_times": ["melting and quenching, on the learned potential PET-MAD-XS, 3 runs (140 atoms): 1,052 to 1,288 s each on 4 vCPUs (Intel Xeon).", "relaxations with the learned potential PET-MAD, and not DFT, 3 runs (140 atoms): 28 to 36 s each on 4 vCPUs (AMD EPYC).", "PBEsol test for moments, in VASP, 3 runs (140 atoms): 1,160 to 1,189 s each on 32 vCPUs (AMD EPYC).", "PBEsol relaxation, in VASP, 6 runs (140 atoms): 582 to 6,187 s each on 32 vCPUs (AMD EPYC, Intel Xeon).", "r²SCAN single point with optical matrix elements, in VASP, 3 runs (140 atoms): 3,783 to 3,883 s each on 32 vCPUs (AMD EPYC, Intel Xeon).", "PBEsol single point with optical matrix elements, in VASP, 3 runs (140 atoms): 1,891 to 2,465 s each on 32 vCPUs (AMD EPYC).", "LDA single point with optical matrix elements, in VASP, 3 runs (140 atoms): 1,757 to 2,914 s each on 32 vCPUs (AMD EPYC)."]}